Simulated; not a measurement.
{"formula": "Sr2Ca6IrAu", "space_group": "Fm-3m", "property": "optical response and colour of a metal", "method": {"name": "r²SCAN", "program": "dft", "known_error": "In our tests on 21 metals, its reflectance near 633 nm missed the measured one by 4 percentage points in the median, but by 19 to 28 in copper, TiN and AuAl₂, and in an earlier test by 38 in VN."}, "notes": ["The spectrum is that of independent particles, without local fields or spin–orbit coupling. The free electrons' damping isn't calculated, but taken as 0.1 eV. The transitions between bands are smeared by 0.1 eV, and their lifetimes, which would smooth peaks and dips, are left out.", "A reflectance is a flat surface's at normal incidence, and the colour is that of its mirror reflection in daylight. They and ε are means over polarisations. The film is free-standing and has that mean ε, and the sunlight is AM1.5G. The sphere is far smaller than the wavelength, and a value for a range is a mean over photon energy. The dip is the lowest clear local minimum from 390 to 750 nm, and its place is only rough.", "The lowest plasmon is taken as the first energy at which ε₁ rises through zero with an ε₂ under 2, or under 5 if that zero is sharp. The strongest peak of energy loss can lie far higher."], "values": {"unscreened_plasma_energy_of_free_electrons_eV": 3.14, "lowest_plasmon_eV": 4.54, "interband_onset_eV": null, "width_of_clear_window_above_plasmon_eV": 0.0, "reflectance_percent": {"450 nm": 56, "550 nm": 47, "633 nm": 58, "650 nm": 59}, "permittivity_at_633_nm": {"ε1": -5.8, "ε2": 7.7}, "dip_in_reflectance": {"wavelength_nm": 550, "reflectance_percent": 47}, "interband_ε2": {"0.5 eV": 38, "0.75 eV": 43, "1 eV": 34, "1.25 eV": 17, "1.5 eV": 9.9, "2 eV": 7.1, "3 eV": 3.7, "5 eV": 2.6}, "plasmonic_quality_−ε1/ε2_at_633_nm": 0.74, "colour_CIELAB": {"L*": 77, "a*": 5, "b*": -4, "C*": 7}, "sunlight_absorbed_by_an_opaque_piece_percent": 38, "daylight_through_a_10_nm_film_percent": 48, "absorption_of_a_small_sphere_in_water_um2_per_um3": {"400 to 700 nm": 45, "700 to 1350 nm": 8.3}, "mean_interband_ε2_from_800_to_2500_nm": 29}, "structure": {"cell": {"a": 11.512}, "sites": [["Sr", "8c", 0.25, 0.25, 0.25], ["Ca", "24e", 0.2417, 0, 0], ["Ir", "4a", 0, 0, 0], ["Au", "4b", 0.5, 0.5, 0.5]], "relaxed_in": "r²SCAN", "starting_structure": "a calculated one from the Alexandria database"}, "ground_state": {"method": "r²SCAN", "program": "dft", "energy_above_hull_meV_per_atom": 36, "magnetic_order": "none"}, "notes_on_the_results": {"notes": ["With the transitions between bands, the lowest plasmon lies at 4.54 eV, where the mean ε₁ rises through zero and ε₂, with the free electrons' part, is 1.3.", "Up to 8 eV, the mean ε₂ of the transitions between bands has a local peak of 2.9 at 5.9 eV. It is already over 1 at 0.3 eV, the lowest energy that is looked at, so no onset is given. It is over 1 at the plasmon, so no clear window, in which it would stay under 1, opens there.", "Between 0.5 and 5 eV, a small sphere of it in water absorbs with its most prominent peak at 3.94 eV, where its cross-section for each volume is 118 μm² per μm³ and ε is −1.8 + 2.3i. The sphere's plasmon needs ε₁ near −3.5 and a small ε₂."]}, "run_times": {"this_property": ["r²SCAN single point with independent-particle optics (10 atoms, 6×6×6 k-mesh, 204 bands, k·p interpolation between the k-points): 62 s on 4 vCPUs (AMD EPYC)."]}}